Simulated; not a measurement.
{"formula": "Sr2ScTaO6", "space_group": "P2_1/c", "property": "point defect", "of": {"defect": "N on O's site", "site": ["O", "4e", 0.3153, 0.2299, 0.0316]}, "method": {"name": "r²SCAN supercell at one k-point, searched from several starting structures in PBEsol, relaxed in VASP, given its energies by single points in our DFT code, corrected for its size, and set against HSE06's band edges", "program": "VASP 6.6.1 for the supercells' structures, with our DFT code for their energies, our DFT code for the band edges and the permittivity, and pydefect 0.10.1 for the correction", "known_error": "Twenty-four acceptors' levels were 0.26 eV from measured ones on average, and mostly too deep; formation energies were 0.5 eV off for Schottky and Frenkel pairs, nearly all in halides, and a like calculation of neutral oxygen vacancies was 0.8 eV off. All those tests but the oxygen vacancies' had VASP's energies for the supercells, and not our DFT code's. The cells weren't relaxed again in our DFT code, which would usually change the energies only slightly. A capture's relaxation and emission peak are more sensitive to that."}, "notes": ["The remaining notes are on the crystal's structure and ground state.", "In a wide-gap oxide of Ti, V, Nb, Ta, Mo or W, the gap in r²SCAN is typically 0 to 15% below the measured edge of absorption, by our tests."], "values": {"host_band_gap_eV": 5.09, "stable_charges": null, "transition_levels": [{"charges": "+3/+2", "above_valence_band_eV": null, "below_conduction_band_eV": null}, {"charges": "+2/0", "above_valence_band_eV": null, "below_conduction_band_eV": null}, {"charges": "0/-1", "above_valence_band_eV": null, "below_conduction_band_eV": null}], "formation_energy_with_fermi_level_at_valence_band_top_eV": {"+3": null, "+2": null, "+1": null, "0": 2.16, "-1": 4.11}, "formation_energy_with_fermi_level_in_mid_gap_eV": 1.57, "growth_for_these_energies": {"favours_the_defect": "most", "chemical_potentials_from_elements_at_0_K_eV": {"N": -1.03, "O": -4.38}, "in_equilibrium_with": ["N₂ gas at 1000 K and 1 bar", "solid SrO from the Materials Project", "solid Sc₉TaN₁₀ from our own calculations", "solid Sr₂TaO₃N from OQMD"]}, "unpaired_electrons": {"+3": null, "+2": null, "0": 1, "-1": 0}, "capture_of_a_carrier": {"charge_before": 0, "captures": "electron", "zero_phonon_line_eV": 3.14, "relaxation_energy_eV": 1.28, "mean_phonon_energy_meV": 54, "huang_rhys_factor": null, "classical_barrier_to_nonradiative_capture_eV": null, "emission_peak_if_radiative_eV": 1.86, "emission_width_at_300_K_eV": 0.7}}, "structure": {"cell": {"a": 5.703, "b": 5.704, "c": 9.862, "beta": 125.28}, "sites": [["Sr", "4e", 0.2539, 0.0201, 0.7499], ["Sc", "2a", 0, 0, 0], ["Ta", "2d", 0.5, 0, 0.5], ["O", "4e", 0.197, 0.0098, 0.2569], ["O", "4e", 0.2619, 0.7173, 0.0309], ["O", "4e", 0.3153, 0.2299, 0.0316]], "relaxed_in": "r²SCAN", "starting_structure": "a calculated one from the Materials Project"}, "ground_state": {"method": "r²SCAN", "program": "our DFT code", "energy_above_hull_meV_per_atom": 0, "magnetic_order": "none"}, "notes_on_the_results": {"notes": ["Charges from +3 to −1 were calculated, in a supercell of 80 atoms whose images lie 11.4 Å apart. There, at one mean-value k-point, away from Γ, VASP relaxed 20 defect structures with PBEsol, and then, with r²SCAN, the best at each charge that the defect held. A relaxation stops, often at its first step in the second functional, once it is predicted to gain under 4 meV more in the first or 8 meV in the second, and that gain is counted. One that runs out of steps may have up to 50 meV left. The size correction (after Kumagai and Oba) uses a static permittivity of 30 to 36 by axis. Of three sites it is on the one that is lowest at a charge of −1, by 0.01 and 0.04 eV in PBEsol. Its other charges were started only there, and on another site its levels may differ.", "Aligned by the mean electrostatic potential, HSE06's valence-band top lies 0.72 eV below r²SCAN's, and its conduction-band bottom 0.34 eV above r²SCAN's, whose gap is 4.03 eV with the supercell's settings. These values leave out spin–orbit coupling, which narrows the ground state's gap by 0.06 eV. Unless it is said below, a deep level stays put while those edges move, so its depth changes by that edge's shift.", "The formation energies and levels are from single points in our DFT code with r²SCAN, at the same k-point, on the structures that VASP relaxed: the perfect cell's and the defect's at charges of +3, +2, +1, 0 and −1. The elements' energies are our DFT code's too, as the chemical potentials are. The structures, the spins, the orbitals that decide which states count and the relaxation that follows a capture are VASP's. So are r²SCAN's own gap and band edges above.", "At a charge of −1, it has 1 Ta at 1.89 Å, 1 Sc at 2.08 Å and 1 Sr at 2.60 Å, where O had 1 Ta at 1.99 Å, 1 Sc at 2.10 Å and 1 Sr at 2.57 Å. At a charge of 0, with one unpaired electron and 68% of the atoms' spin on one N, it has 1 Ta at 2.04 Å, 1 Sc at 2.15 Å and 1 Sr at 2.65 Å, where O had 1 Ta at 1.99 Å, 1 Sc at 2.10 Å and 1 Sr at 2.57 Å. At a charge of +2, with one unpaired electron and 62% of the atoms' spin on one N, it has 1 O at 1.40 Å and 1 Ta at 2.12 Å, where O had 1 Ta at 1.99 Å, 1 Sc at 2.10 Å and 1 Sr at 2.57 Å (of which 1 Sr is now 3.09 Å away and 1 Sc is now 2.32 Å away), and lies 0.6 Å off the site, and one O atom has moved 0.9 Å towards the defect's site. At a charge of +3, with two unpaired electrons and 79% of the atoms' spin on one N and one O, it has 1 O at 1.30 Å, where O had 1 Ta at 1.99 Å, 1 Sc at 2.10 Å and 1 Sr at 2.57 Å (of which 1 Sr is now 3.32 Å away, 1 Sc is now 2.39 Å away and 1 Ta is now 2.29 Å away), and lies 0.8 Å off the site, and one O atom has moved 0.9 Å towards the defect's site.", "At a charge of 0 the defect can capture an electron from the conduction-band bottom, which frees 3.14 eV. The atoms then move, by 2.8 amu^½ Å in mass-weighted distance, and give 1.28 eV to phonons, so the emission peaks at 1.86 eV. Of that relaxation, 0.39 eV is the correction for the cell's size, mostly for the ions' polarisation beyond it. The motion and its forces are only those within the cell. By the forces that set off that motion, the phonons' mean energy is 54 meV. That makes the band 0.62 eV wide at half its height in the cold, and 0.70 eV at 300 K. The classical barrier to capture and the Huang–Rhys factor are too sensitive to the small forces that were left on the initial structure to be given. Any error in HSE06's gap passes into these energies. Stiff modes rule the phonons' mean energy, so a Huang–Rhys factor made from it would be a lower bound. In our tests in GaN, this method's emission peaks were 0.15 to 0.9 eV too low.", "N₂ and O₂ are taken as no richer than at 1000 K and 1 bar, and all else is at 0 K. With the Fermi level near enough to the valence-band top, or less than 0.98 eV below the conduction-band bottom, its energy is below zero, so it would form until it had pushed the Fermi level back.", "No charge more positive than +3 was calculated, though it may reach one, so a level may be missing, and the formation energy too high. Each charge's spin was chosen at a k-point that splits degenerate levels, and in PBEsol unless another came close there, so a higher one may be the true one. Only the nearest neighbours are listed, so longer bonds may be left out. In such a compound of Ta, HSE06's gap may be too wide as well as too narrow, and the levels' depths err with it. The edges' error also passes into the formation energies of charged states, and of those with a shallow or localised carrier.", "With two or more holes, this defect may have a lower structure than the search found, since the atoms around it can then bond or move in more ways than were tried. So the values that this is likeliest to change aren't given, and the others are for the structures that were found."]}, "run_times": {"this_property": ["Our DFT code, r²SCAN single point, 7 runs: from 6 s (20 atoms, 36 k-points) to 59 s (80 atoms, 1 k-point, spin-polarised) on 4 vCPUs (Intel Xeon), summing to 5.0 min.", "Our DFT code, HSE06 single point with band energies (20 atoms, 24 k-points, bands at 3 k-points): 56 s on 16 vCPUs (AMD EPYC).", "Our DFT code, r²SCAN single point with band energies (20 atoms, 80 k-points, bands at 4 k-points): 27 s on 4 vCPUs (Intel Xeon).", "Our DFT code, r²SCAN DFPT Γ-point phonons, permittivity and Born charges with their ground state (20 atoms, 36 k-points, further k-points of its own for the field's response): 39 s on 16 vCPUs (AMD EPYC).", "pydefect, finite-size charge corrections, 24 runs: 2 to 4 s each on 4 vCPUs, summing to 51 s.", "Its runs, timed or not, include those on the perfect crystal, and any on an element, but not those behind its hull of competing phases."]}}